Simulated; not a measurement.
{"formula": "CsAgTeS3", "space_group": "P2_1/c", "property": "spin–orbit splittings at the band edges", "method": {"name": "r²SCAN with spin–orbit coupling", "program": "dft", "known_error": "In our tests on 11 semiconductors with no atom heavier than tellurium, r²SCAN's split-off energies were typically 5% under the measured ones (in Carrier and Wei, arXiv:cond-mat/0403409), while its gaps are usually too narrow, and its spin splittings have had only one test against measurement (Sakano et al., arXiv:1205.3005)."}, "notes": ["The bands, and so the gap, were made self-consistent with spin–orbit coupling, with no atom moved.", "The crystal has an inversion, which with time reversal keeps every level twofold, so no band's spins are split.", "Coordinates of k are in the reciprocal axes of the conventional cell.", "The remaining notes are on the crystal's structure and ground state.", "r²SCAN+rVV10 puts Cu's and Ag's filled d levels too high, so such a compound's gap is typically 0.6 to 1.1 eV too narrow, and can close."], "structure": {"cell": {"a": 7.827, "b": 10.795, "c": 8.571, "beta": 106.09}, "sites": [["Cs", "4e", 0.0099, 0.2329, 0.3824], ["Ag", "4e", 0.4248, 0.7464, 0.4787], ["Te", "4e", 0.42, 0.0074, 0.2289], ["S", "4e", 0.2433, 0.5532, 0.9012], ["S", "4e", 0.2431, 0.5461, 0.4661], ["S", "4e", 0.3772, 0.2269, 0.2223]], "relaxed_in": "r²SCAN+rVV10", "starting_structure": "a calculated one from the Materials Cloud three-dimensional crystals database, as copied in the data set Massive Atomic Diversity"}, "values": {"r²SCAN_gap_without_the_coupling_eV": 2.1, "r²SCAN_gap_with_the_coupling_eV": 2.06, "valence_top_at": "Γ", "conduction_bottom_at": "near k = (0.5, 0.08, 0)", "valence_spin_splitting_meV": 0, "valence_spin_splitting_coefficient_α_eV_Å": 0, "conduction_spin_splitting_meV": 0, "conduction_spin_splitting_coefficient_α_eV_Å": 0}, "measured": ["Measured on CsAgTeS3 (β-KAgTeS3 type): band gap 2.4 eV."], "ground_state": {"method": "r²SCAN+rVV10", "program": "dft", "energy_above_hull_meV_per_atom": 0, "magnetic_order": "none"}, "notes_on_the_results": {"notes": ["Without the coupling, the conduction edge at Γ has three levels within 204 meV. With it, the second pair of levels there lies 86 meV higher than the first, and the third 289 meV higher. The closest fit to one threefold level has a split-off energy of 140 meV. That doesn't count as a value, since the fit misses one of the levels by 72 meV.", "Without the coupling, the valence edge isn't a threefold level that lies clear of the other bands, so it gets no split-off energy."]}, "run_times": {"this_property": ["r²SCAN single point (24 atoms, 16 k-points): 20 s on 4 vCPUs (AMD EPYC).", "r²SCAN single point (24 atoms, 60 k-points): 15 s on 16 vCPUs (AMD EPYC).", "r²SCAN single point with band energies, 2 runs (24 atoms, 16 k-points): 16 s (bands at 24 k-points) and 23 s (bands at 68 k-points) on 16 vCPUs (AMD EPYC).", "r²SCAN+SOC single point with band energies (24 atoms, 16 k-points, with a search for the band edges over many further k-points): 39 s on 16 vCPUs (AMD EPYC).", "Together these used 26 vCPU-minutes."]}}